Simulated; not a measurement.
{"formula": "Sc2Co3Al", "space_group": "P6_3/mmc", "property": "magnetic ground state among collinear orders", "method": {"name": "r²SCAN", "program": "dft", "known_error": "On metals of V to Ni other than oxides and halides in our tests, it told rightly whether a magnet has a net moment or is an antiferromagnet in 82 of 96, made strong magnets' net moments 14% too large on average, and gave moments to 13 of 22 that have no magnetic order. Its competing phases and elements may have used any of our builds. Put on one zero, their energies agreed within 0.13 meV per atom in nine of ten, but about one magnetic run in fifty ended in another state."}, "notes": ["The moments are spins alone, and a site's is that within a sphere whose radius is about 0.4 of its atom's shortest bond.", "Moments that are too large can reverse the polarisation's sign, as they do in iron.", "In our tests r²SCAN made most magnetic metals' net moments too large, a few by over half. A weak moment can be several times too large, and even a large one may not be real."], "caution": "Some of these results are doubtful; see the notes after them.", "structure": {"cell": {"a": 4.972, "c": 8.207}, "sites": [["Sc", "4f", "1/3", "2/3", 0.0685], ["Co", "6h", 0.8271, 0.6542, 0.25], ["Al", "2a", 0, 0, 0]], "relaxed_in": "r²SCAN", "starting_structure": "a calculated one from the Alexandria database"}, "values": {"magnetic_order": "ferromagnetic", "kind_of_order_is_decided_in_this_method": true, "net_moment_μB_per_formula_unit": 3.68, "magnetisation_T": 0.49, "site_moments_μB": {"Sc": -0.27, "Co": 1.63}, "spin_polarisation_at_fermi_level_percent": -49, "list_of_orders": [{"order": "parallel spins", "energy_meV_per_magnetic_atom": 0}, {"order": "spins opposed in none of the Co–Co pairs at 2.39 Å, none at 2.58 Å and half at 4.36 Å", "energy_meV_per_magnetic_atom": 6.6}, {"order": "spins opposed in none of the Co–Co pairs at 2.39 Å, none at 2.58 Å and all at 4.36 Å", "energy_meV_per_magnetic_atom": 6.7}, {"order": "spins opposed in none of the Co–Co pairs at 2.39 Å, 2/3 at 2.58 Å and 1/3 at 4.36 Å", "energy_meV_per_magnetic_atom": 74}]}, "ground_state": {"method": "r²SCAN", "program": "dft", "energy_above_hull_meV_per_atom": 0}, "notes_on_the_results": {"notes": ["By their coarse meshes of k-points, the list's energies can be several meV off.", "The polarisation is averaged over about 0.1 eV, and is negative since it favours the minority spin.", "The opposed moments on Sc are too small to count in the order's name, and over 0.5 μB they would make it ferrimagnetic.", "This is the lowest state found from 11 collinear starts. The list's distances and energies, per Co, are from rougher runs with fewer k-points, on the structure relaxed from parallel spins. With the two compared states relaxed and with the full k-points, the best other state (spins opposed in none of the pairs at 2.39 Å, none at 2.58 Å and all at 4.36 Å) lies 6.3 meV per Co higher. The list leaves out further states, from +75 up."]}}